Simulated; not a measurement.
{"formula": "Nb3Si2", "space_group": "P4/mbm", "property": "surface energy and work function", "of": {"face": "(1 0 0)", "termination": "half a plane of Nb, with Si at 0.86 Å beneath it as cut"}, "method": {"name": "r²SCAN on a slab", "program": "dft", "known_error": "In our r²SCAN tests, work functions were 0.2 eV too low on average and up to 0.7 (37 faces of 16 crystals), and five elements' mean surface energies within 21% of measurement; compounds' are untested."}, "notes": ["The surface stress is rough: in our test on one face of a metal, it went from 0.8 to 1.9 N/m with the mesh and the thickness.", "The cut leaves half of one plane on each side, and a face that ends in a whole plane can have very different values.", "The cut breaks 29.7 Nb–Nb (3.05 to 3.53 Å), 25.4 Nb–Si (2.65 to 2.68 Å) and 4.2 Si–Si (2.42 Å) bonds per nm², for the two new faces together.", "The slab is bare and stoichiometric. A learned potential (PET-OMat) chose its cut and starting positions, from which r²SCAN relaxed it. A reconstruction may have been missed, and no other thickness was tried."], "structure": {"cell": {"a": 6.732, "c": 3.503}, "sites": [["Nb", "2a", 0, 0, 0], ["Nb", "4h", 0.1718, 0.6718, 0.5], ["Si", "4g", 0.3729, 0.8729, 0]], "relaxed_in": "r²SCAN", "starting_structure": "a calculated one from the Materials Project", "slab": {"atoms": 40, "thickness_A": 13.5, "surface_cell": {"a": 3.5, "b": 13.46, "gamma": 90.0}}}, "values": {"surface_energy_J_per_m2": 2.39, "work_function_eV": 3.85, "tensile_surface_stress_averaged_over_directions_N_per_m": 2.2, "outer_atoms_move_out_from_slab_middle_A": {"Nb": -0.21}}, "ground_state": {"method": "r²SCAN", "program": "dft", "energy_above_hull_meV_per_atom": 16, "magnetic_order": "none"}, "notes_on_the_results": {"notes": ["Another cut of this face gives 2.41 J/m², as the mean of its two sides."]}, "run_times": {"this_property": ["The learned potential PET-OMat, screening and relaxations of candidate slabs, 4 runs (at most 112 atoms): from 28 s (1 face) to 2.8 min (11 faces) on 16 vCPUs, summing to 4.8 min.", "r²SCAN relaxation in a fixed cell, 6 runs (cell with vacuum): from 90 s (20 atoms, 66 k-points, 5 steps) to 5.8 min (60 atoms, 24 k-points, 5 steps) on 16 vCPUs, summing to 16 min.", "r²SCAN single point, 11 runs: from 8 s (10 atoms, 1,440 k-points) to 2.0 min (60 atoms, 48 k-points, cell with vacuum) on 16 vCPUs, summing to 7.7 min.", "Together these used 7.5 vCPU-hours.", "These runs were for 6 cuts of its faces together."]}}